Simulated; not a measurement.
{"formula": "TiS2", "space_group": "P-3m1", "property": "effective masses", "method": {"name": "r²SCAN+rVV10 without spin–orbit coupling or phonons, as the bare bands' conductivity masses, averaged over each edge's carriers at 300 K", "program": "The DFT code and BoltzTraP2 26.3.1"}, "notes": ["A carrier's mass is the harmonic mean over directions.", "The distance to the next band is the least at one k-point, among the states within 0.1 eV of the edge.", "Spin–orbit coupling splits a degenerate valence top, and can make the holes' density-of-states mass lighter."], "caution": "Some of these results are doubtful; see the notes after them.", "structure": {"cell": {"a": 3.411, "c": 5.74}, "sites": [["Ti", "1a", 0, 0, 0], ["S", "2d", "1/3", "2/3", 0.2448]], "relaxed_in": "r²SCAN+rVV10", "starting_structure": "a measured one from the Crystallography Open Database"}, "values": {"electron_mass_mₑ": 0.65, "electron_masses_by_direction_mₑ": {"in the ab plane": 0.53, "along c": 1.3}, "electron_density_of_states_mass_mₑ": 1.9, "effective_density_of_conduction_states_at_300_K_per_cm3": 6.7e+19, "conduction_bottom_at": "L", "distance_to_the_next_conduction_band_eV": 1.45, "hole_mass_mₑ": 0.26, "hole_masses_by_direction_mₑ": {"in the ab plane": 0.18, "along c": 1.9}, "hole_density_of_states_mass_mₑ": 0.76, "effective_density_of_valence_states_at_300_K_per_cm3": 1.7e+19, "valence_top_at": "Γ", "distance_to_the_next_valence_band_eV": 0.0}, "measured": ["Measured: electron mass 1.5 m_e (C6 (CdI2 type), 9e+20 carriers per cm³, 298 K, n-type, slightly Ti-rich).", "Measured: electron mass 1.5 m_e (C6, single crystal, 9e+20 carriers per cm³, 298 K, n-type, Ti-rich)."], "ground_state": {"method": "r²SCAN+rVV10", "program": "dft", "energy_above_hull_meV_per_atom": 0, "magnetic_order": "none"}, "notes_on_the_results": {"notes": ["Two bands meet at the valence top.", "The gap of these bands, 0.13 eV, is well under HSE06's with spin–orbit coupling, 0.59, so a light band's mass is probably too light.", "The remaining notes are on the crystal's structure and ground state.", "In r²SCAN+rVV10, a gap as narrow as this crystal's is often half the real one, or less."], "on_the_method": {"known_error": "These bands' gap is far from HSE06's, which our tests don't cover, and a light band's mass can then be off by a factor of two or more."}}, "run_times": {"this_property": ["r²SCAN+rVV10 single point with band energies, 5 runs (3 atoms, 450 k-points): from 6 s (bands at 107 k-points) to 11 s (bands at 248 k-points) on 4 vCPUs, summing to 45 s.", "BoltzTraP2, band interpolation and Boltzmann transport (3 atoms, 5 bands, 598 irreducible k-points): 13 s on 4 vCPUs (Intel Xeon).", "Together these used 3.9 vCPU-minutes."]}}